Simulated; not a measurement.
{"what": "Modifying a surface, as before an etch: NH₂ replaced by F, on GaN(10-10), with one NH₂ on each top Ga and one H on each top N", "coverage": "1 exchange in the cell, which is 1.0 per nm², or 1/6 for each (1×1) cell of the unreconstructed face", "series": "The coverage changes, through 1, 2, 4 and 6 in the cell.", "method": "Plane-wave PAW DFT in our DFT code, with a smooth cutoff centred on 570 eV, a Γ-centred 2×2 mesh, a dipole correction, and Gaussian smearing of 0.02 eV, extrapolated to zero. Slabs and gases were relaxed in r²SCAN+rVV10. RPBE, rev-vdW-DF2 and HSE06 are single points on the r²SCAN+rVV10 structures and lattice, and of those only rev-vdW-DF2 has dispersion. The cell keeps the untreated lattice, so a modified layer can be strained. Energies have no zero-point, thermal or spin–orbit terms, and none is a barrier. Each slab's energy had a search for lower electronic states, spin-polarised ones included (a lighter one in HSE06). Each gas is the lowest of a few shapes, in each functional's own lowest spin, which needn't be the measured ground state.", "starting_surface": "Ga₄₈H₃₆N₆₀, over 98.6 Å². The slab was cut from the bulk crystal, with 4 bilayers and the same ending on its back. That and the lowest 2 bilayers are held. The best arrangements from annealing with the learned potential PET-MAD-S were at most 0.01 eV lower in DFT.", "search": "Basin hopping with short anneals, on the learned potentials PET-MAD-XS and PET-MAD-S (1.6), which have no spin, tried 4,517 structures, with the added atoms on the surface, in its bonds and beneath it. The lowest structures on like materials and with other added elements were also tried here, first on a learned potential. The surface's own atoms could move, but none was added or lost beyond the exchange, which fixes only the net composition. A structure didn't count if a molecule had come off (but for a hydride that hydrogen bonds hold), if two like added atoms had bonded, if one lay among the held atoms, or if it stood over 6 Å above the starting top. DFT calculated 11 of them and relaxed 9, with PET-MAD-S choosing the optimiser's steps. The lowest in this cell needn't be the real surface's form, nor one that it can reach.", "known_errors": "This surface's values haven't been checked against measurements. On elemental metals, r²SCAN+rVV10 overbound 14 measured adatoms by a mean 12% of their bonds (0.41 eV), and RPBE erred by 5%. Against nine measured enthalpies of reactions among main-group gases, the bare electronic energies were off by a mean 2% (0.16 eV) in r²SCAN+rVV10, 8% in RPBE, 5% in rev-vdW-DF2 and 2% in HSE06. Against four of tungsten's fluorides, which also lack spin–orbit coupling, r²SCAN+rVV10 overbound by a mean 7% (0.9 eV). Removal energies haven't been checked against measurements, and aren't etch rates. They can jump by several eV between coverages, with how well the hole heals. Of about 1,600 whose remaining atoms another calculation also reached, a fifth were over 10% lower with the rest in its lowest known form. RPBE's removal energies can be far below the others'. In one test each on Si, TiN and HfO₂, relaxing the slabs in RPBE at its own volume raised them by 1, 5 and 19% (up to 0.65 eV), which closed under a fifth of that difference. A second search, twice as hard and from another seed, ended over 0.05 eV a cell above or below the first in 3 of 78 plain overlayers, and in 33 of 76 rebuilt layers. Those 33 differed by a median 3% of the mean reaction energy (0.04 eV), and four by over 10%. On the same structures and one k-point, VASP differed from our DFT code by a mean 0.7% in both 173 reaction energies (0.01 eV) and 100 removal energies (0.03 eV).", "lowest_structure_in_r²SCAN+rVV10": "The added atoms lie on the surface, and break none of its back bonds.", "reaction_energies_eV (negative is downhill)": [{"reaction": "NH₂(surface) + HF(g) → F(surface) + NH₃(g)", "mean_from_the_starting_surface": {"r²SCAN+rVV10": -0.96, "RPBE": -1.09, "rev-vdW-DF2": -0.91, "HSE06": -1.0}, "methods_on_its_sign": "they agree"}, {"reaction": "NH₂(surface) + 1/2 F₂(g) → F(surface) + 1/2 N₂(g) + H₂(g)", "mean_from_the_starting_surface": {"r²SCAN+rVV10": -2.78, "RPBE": -2.99, "rev-vdW-DF2": -2.78, "HSE06": -2.8}, "methods_on_its_sign": "they agree"}], "the_modified_layer": {"about": "All in r²SCAN+rVV10, as means over each group. For the surface's own atoms, two numbers are the values before and after the modification. Bonds are judged by distance. A back bond joins two of the starting surface's atoms, other than H and terminal groups, and counts as broken once it's 25% longer or another atom has gone into it. ICOHP (more negative for a stronger covalent bond, and not a bond energy) and the bond order ICOBI come from our DFT code's own, still provisional projection, and compare only between bonds of the same elements. Bader's charges are left out where their basins are in doubt. Löwdin's depend on the projection, and show only trends.", "added_atoms": [{"atoms": "1 F, bonded to 1 Ga", "height_over_those_Å": 1.69, "Bader_charge_e": -0.78, "Löwdin_charge_e": -0.53, "F–Ga": {"length_Å": 1.809, "ICOHP_eV": -6.46, "ICOBI": 0.58}}], "lowest_and_highest_added_atom_over_the_starting_top_Å": [-0.89, -0.89], "mean_distance_to_the_nearest_like_added_atom_Å": {"F": 10.35}, "the_surface's_atoms": [{"atoms": "1 Ga, bonded to 1 F of the added atoms", "rise_Å": -0.11, "Bader_charge_e": [1.69, 1.78], "change_of_Löwdin_charge_e": 0.13, "back_bonds_an_atom": {"before": 3.0, "kept": 3.0}, "kept_back_bonds": {"to": "N", "length_Å": [1.955, 1.925], "ICOHP_eV": [-5.46, -5.8], "ICOBI": [0.643, 0.673]}}], "broken_back_bonds_in_the_cell": 0}, "levels_eV": {"about": "The edges are the highest filled and lowest empty levels on the mesh, from the vacuum over the top face. The whole slab's are often states of its untreated back, so the upper half's take only levels with a third or more of their weight above about the starting slab's middle, and can jump by 1 eV or more as a level crosses that share. They are a thin slab's, which may be surface states, and aren't the bulk's ionisation energy or electron affinity.", "edges": {"r²SCAN+rVV10": {"before": {"whole_slab": [-5.07, -2.49], "upper_half": [-5.35, -2.49]}, "after": {"whole_slab": [-5.38, -2.79], "upper_half": [-5.65, -2.79]}}, "HSE06": {"before": {"whole_slab": [-5.7, -2.14], "upper_half": [-5.94, -2.14]}, "after": {"whole_slab": [-6.02, -2.45], "upper_half": [-6.26, -2.45]}}}, "rise_of_the_vacuum_level_over_the_held_atoms'_potential": {"r²SCAN+rVV10": 0.3, "RPBE": 0.29, "rev-vdW-DF2": 0.29, "HSE06": 0.31}}, "other_structures": {"others_that_r²SCAN+rVV10_relaxed_to_within_0.01_to_0.2_eV_a_cell": 1}, "structure": {"about": "Relaxed in r²SCAN+rVV10, in Cartesian Å, and without its 96 deepest atoms.", "cell": [[10.845, 0.0, 0.0], [-4.937, 9.095, 0.0], [0.0, 0.0, 34.0]], "added": ["F 0.48 2.46 15.18"], "others": ["H 0.33 8.88 16.07", "H -2.49 7.30 16.07", "H 5.53 5.82 16.06", "H 8.00 1.18 16.04", "H 2.50 3.56 15.85", "H 4.04 4.17 15.83", "H 9.56 1.33 15.62", "H 7.08 5.64 15.62", "H -0.94 7.17 15.60", "H 1.86 8.62 15.59", "N 6.13 5.42 15.35", "N 0.89 8.45 15.34", "N 8.68 0.91 15.34", "N -1.90 6.94 15.33", "N 3.32 3.73 15.28", "H -0.96 5.04 14.44", "H 1.82 6.56 14.44", "H 1.53 0.53 14.43", "H 7.07 3.55 14.43", "H 4.62 8.12 14.43", "H 4.27 2.08 14.40", "Ga 2.98 4.50 13.61", "Ga 5.77 6.04 13.60", "Ga 8.24 1.49 13.60", "Ga 0.51 9.08 13.60", "Ga -2.28 7.55 13.60", "N 2.04 6.22 13.49", "N 4.82 7.75 13.49", "N 1.71 0.18 13.49", "N -0.75 4.72 13.49", "N 7.29 3.20 13.49", "Ga 0.17 3.02 13.48", "N 4.50 1.68 13.48", "N 7.13 0.20 12.64", "N 4.66 4.75 12.64", "N -3.39 6.27 12.64", "N -0.60 7.78 12.63", "N 9.91 1.71 12.62", "N 1.87 3.23 12.61", "Ga 3.11 7.59 12.61", "Ga 8.36 4.57 12.61", "Ga 0.32 6.09 12.61", "Ga 5.57 3.05 12.61", "Ga 10.83 0.00 12.61", "Ga 2.79 1.53 12.60"]}, "run_times": ["r²SCAN+rVV10 relaxation of the starting surface in our DFT code, with other functionals' single points (144 atoms): 1,325 s on 16 vCPUs (Intel Xeon).", "r²SCAN+rVV10 relaxations of a gas in our DFT code, with other functionals' single points, 5 runs (2 to 4 atoms): 29 to 1,851 s each on 8 vCPUs (AMD EPYC).", "r²SCAN+rVV10 relaxations with the treatment undone, in our DFT code (144 atoms): 1,412 s on 16 vCPUs (Intel Xeon).", "HSE06 single points in our DFT code, from r²SCAN+rVV10's states, 2 runs (142 to 144 atoms): 49 to 50 s each on one H100.", "basin hopping on the learned potentials PET-MAD-XS and PET-MAD-S (1.6), 2 runs (142 atoms): 1,538 to 2,011 s each on 16 vCPUs (AMD EPYC, Intel Xeon).", "r²SCAN+rVV10 relaxations of a coverage's candidates in our DFT code, with other functionals' single points (142 atoms): 2,254 s on 16 vCPUs (Intel Xeon).", "relaxations with a learned potential, and not DFT, 3 runs (142 atoms): 2 s each on one shared H100.", "a look for atoms to remove, on the learned potential PET-MAD-S (1.6): 4 s on 16 vCPUs (Intel Xeon)."]}